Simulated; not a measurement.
{"formula": "RbGdZnS3", "space_group": "Cmcm", "property": "magnetic ground state among collinear orders", "method": {"name": "r²SCAN+rVV10", "program": "dft", "known_error": "On compounds whose moments are Gd's in our tests, it told rightly whether a magnet has a net moment or is an antiferromagnet in 74 of 88, and gave a net moment to 14 of the 68 antiferromagnets. Its competing phases and elements may have used any of our builds. Put on one zero, their energies agreed within 0.13 meV per atom in nine of ten, but about one magnetic run in fifty ended in another state."}, "notes": ["The moments are spins alone, and a site's is that within a sphere whose radius is about 0.4 of its atom's shortest bond.", "The gap in r²SCAN+rVV10 is typically 20 to 30% too narrow, by our tests."], "caution": "Some of these results are doubtful; see the notes after them.", "structure": {"cell": {"a": 4.007, "b": 14.465, "c": 10.604}, "sites": [["Rb", "4c", 0, 0.2593, 0.25], ["Gd", "4a", 0, 0, 0], ["Zn", "4c", 0, 0.5402, 0.25], ["S", "4c", 0, 0.9439, 0.25], ["S", "8f", 0, 0.3774, 0.5647]], "relaxed_in": "r²SCAN+rVV10", "starting_structure": "a calculated one from the Alexandria database"}, "values": {"magnetic_order": "antiferromagnetic", "kind_of_order_is_decided_in_this_method": true, "net_moment_μB_per_formula_unit": 0.0, "site_moments_μB": {"Gd": [6.96, -6.96]}, "list_of_orders": [{"order": "the ground state's order (spins opposed in all of the Gd–Gd pairs at 4.01 Å, all at 5.30 Å and half at 7.50 Å)", "energy_meV_per_magnetic_atom": -2.7}, {"order": "spins opposed in all of the Gd–Gd pairs at 4.01 Å, half at 5.30 Å and half at 7.50 Å", "energy_meV_per_magnetic_atom": -2.0}, {"order": "spins opposed in all of the Gd–Gd pairs at 4.01 Å, none at 5.30 Å and half at 7.50 Å", "energy_meV_per_magnetic_atom": -1.5}, {"order": "spins opposed in none of the Gd–Gd pairs at 4.01 Å, all at 5.30 Å and none at 7.50 Å", "energy_meV_per_magnetic_atom": -1.2}, {"order": "parallel spins", "energy_meV_per_magnetic_atom": 0}]}, "ground_state": {"method": "r²SCAN+rVV10", "program": "dft", "energy_above_hull_meV_per_atom": 10}, "notes_on_the_results": {"notes": ["By their coarse meshes of k-points, the list's energies can be several meV off.", "Spins are opposed in all of the Gd–Gd pairs at 4.01 Å and in all at 5.30 Å. The spins form alternating (112) layers, 3.1 Å apart. The pairs that S bridges at over 140° are Gd–S–Gd at 5.30 Å (146°), all opposed.", "This is the lowest state found from nine collinear starts. The list's distances and energies, per Gd, are from rougher runs with fewer k-points, on the structure relaxed from parallel spins. With the full k-points, and relaxed only where that promised a gain, this state lies 2.4 meV per Gd below parallel spins. Relaxing this order promised next to no gain, so its structure is the one to which the parallel start relaxed. The list leaves out further states, from −1.2 up."]}}